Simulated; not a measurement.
{"formula": "Sr2Sb2O7", "space_group": "Imma", "property": "effective masses", "method": {"name": "r²SCAN without spin–orbit coupling or phonons, as the bare bands' conductivity masses, averaged over each edge's carriers at 300 K", "program": "The DFT code and BoltzTraP2 26.3.1", "known_error": "In our tests against HSE06 with spin–orbit coupling, r²SCAN's mean masses were 8% off for the electrons of 12 semiconductors and 13% off for the holes of nine, which were mostly too light."}, "notes": ["A carrier's mass is the harmonic mean over directions.", "The distance to the next band is the least at one k-point, among the states within 0.1 eV of the edge.", "Coordinates of k are in the reciprocal axes of the conventional cell.", "The remaining notes are on the crystal's structure and ground state.", "The gap in r²SCAN is typically 20 to 30% too narrow, by our tests."], "structure": {"cell": {"a": 7.483, "b": 10.4, "c": 7.714}, "sites": [["Sr", "4a", 0, 0, 0], ["Sr", "4c", 0.25, 0.25, 0.25], ["Sb", "4b", 0, 0, 0.5], ["Sb", "4d", 0.25, 0.25, 0.75], ["O", "4e", 0, 0.25, 0.8467], ["O", "8h", 0, 0.0912, 0.2819], ["O", "16j", 0.203, 0.1188, 0.5695]], "relaxed_in": "r²SCAN", "starting_structure": "a calculated one from the Materials Project"}, "values": {"electron_mass_mₑ": 0.34, "electron_masses_by_direction_mₑ": {"along b": 0.32, "along a": 0.35, "along c": 0.36}, "electron_density_of_states_mass_mₑ": 0.34, "effective_density_of_conduction_states_at_300_K_per_cm3": 4.9e+18, "conduction_bottom_at": "Γ", "distance_to_the_next_conduction_band_eV": 3.1, "hole_mass_mₑ": 2.1, "hole_masses_by_direction_mₑ": {"along c": 1.3, "along b": 1.8, "along a": 6.4}, "hole_density_of_states_mass_mₑ": 3.5, "effective_density_of_valence_states_at_300_K_per_cm3": 1.6e+20, "valence_top_at": "zone-boundary point k = (0.5, 0, 0.5)", "distance_to_the_next_valence_band_eV": 0.11}, "ground_state": {"method": "r²SCAN", "program": "dft", "energy_above_hull_meV_per_atom": 0, "magnetic_order": "none"}, "run_times": {"this_property": ["r²SCAN single point with band energies, 6 runs (22 atoms, 3×3×3 k-mesh): from 5 s (bands at 38 k-points) to 57 s (bands at 320 k-points) on 16 vCPUs, summing to 3.1 min.", "BoltzTraP2, band interpolation and Boltzmann transport (22 atoms, 5 bands, 549 irreducible k-points): 15 s on 4 vCPUs (AMD EPYC).", "Together these used 51 vCPU-minutes."]}}